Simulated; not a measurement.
{"formula": "AgPt2S3", "space_group": "P-3m1", "property": "band gap", "method": {"name": "HSE06, without phonons or spin–orbit coupling, but for the values that name the coupling", "program": "dft", "known_error": "In our tests on nine compounds of Pd, Pt or Ir without moments, none an oxide, fluoride or chloride, HSE06 missed the measured gap by 0.3 eV on average, either way."}, "notes": ["HSE06's band edges were sought on its k-mesh, at points where the ground state's bands lie at or near their edges, and where its own levels pointed to a narrower gap. So a place that symmetry doesn't fix is usually taken from those bands, and is only rough.", "The change that spin–orbit coupling makes to the gap is from HSE06 made self-consistent with it.", "Coordinates of k are in the reciprocal axes of the conventional cell."], "values": {"band_gap_eV": 0.94, "gap_type": "indirect", "valence_top_at": "near k = (0.33, 0.33, 0.29)", "conduction_bottom_at": "L", "least_direct_gap_eV": 1.24, "least_direct_gap_at": "near k = (0.47, 0, 0.05)", "band_gap_with_spin_orbit_eV": 0.87, "least_direct_gap_with_spin_orbit_eV": 1.05}, "structure": {"cell": {"a": 7.096, "c": 5.154}, "sites": [["Ag", "2d", "1/3", "2/3", 0.3771], ["Pt", "1a", 0, 0, 0], ["Pt", "3e", 0.5, 0, 0], ["S", "6i", 0.1727, 0.8273, 0.7713]], "relaxed_in": "r²SCAN", "starting_structure": "a guess, made by putting other elements into a structure that a learned potential had relaxed, and scaling its cell"}, "ground_state": {"method": "r²SCAN", "program": "dft", "energy_above_hull_meV_per_atom": 0, "band_gap_eV": 0.46, "band_gap_with_spin_orbit_eV": 0.43, "magnetic_order": "none"}, "run_times": {"this_property": ["HSE06 single point with band energies, 2 runs (12 atoms): 18 s (18 k-points, bands at 3 k-points) and 42 s (72 k-points, bands at 5 k-points) on 16 vCPUs (AMD EPYC).", "HSE06 single point (12 atoms, 72 k-points): 19 s on 16 vCPUs (AMD EPYC).", "HSE06+SOC single point with band energies (12 atoms, 18 k-points, bands at 3 k-points): 2.4 min on 16 vCPUs (AMD EPYC).", "Together these used 59 vCPU-minutes."]}}